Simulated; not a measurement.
{"formula": "HfMn3Pt12", "space_group": "P4/mmm", "property": "Bader charges", "method": {"name": "r²SCAN, with Bader's analysis of the density", "program": "our DFT code", "known_error": "In our tests on over 100 crystals, our DFT code's and VASP's mean charges of an element differed by 0.01 e in the median, and by about 0.3 e at most, in perchlorates, where our DFT code's match a calculation with all the electrons."}, "notes": ["Sites are numbered by element in the order of the structure's list, and are given only where an element's atoms differ by 0.05 e or more.", "A Bader charge is not an oxidation state: in a salt it's usually smaller, and in an alloy it also counts how the atoms share the space.", "Our own script averages the atoms' charges, and gives any maximum of the density on a bond between two like atoms of a non-metal or metalloid to those atoms.", "Electrons between the atoms, as in an electride, count as an atom's unless the density has a maximum there.", "The values leave out spin–orbit coupling.", "The remaining notes are on the crystal's structure and ground state.", "r²SCAN can give a metal moments that are too large, or that the real one lacks, and can choose the wrong order."], "structure": {"cell": {"a": 3.941, "c": 15.708}, "sites": [["Hf", "1a", 0, 0, 0], ["Mn", "1b", 0, 0, 0.5], ["Mn", "2g", 0, 0, 0.255], ["Pt", "1c", 0.5, 0.5, 0], ["Pt", "1d", 0.5, 0.5, 0.5], ["Pt", "2h", 0.5, 0.5, 0.2525], ["Pt", "4i", 0, 0.5, 0.1281], ["Pt", "4i", 0, 0.5, 0.3768]], "relaxed_in": "r²SCAN", "starting_structure": "a calculated one from the Alexandria database"}, "values": {"mean_charges_e": {"Hf": 2.0, "Mn": 1.12, "Pt": -0.45}, "charges_of_unlike_sites_e": {"Pt1": -0.64, "Pt2": -0.36, "Pt3": -0.39, "Pt4": -0.51, "Pt5": -0.39}, "mean_basin_volumes_Å3": {"Hf": 11.1, "Mn": 9.7, "Pt": 17.0}}, "ground_state": {"method": "r²SCAN", "program": "our DFT code", "energy_above_hull_meV_per_atom": 4, "magnetic_order": "ferromagnetic"}, "run_times": {"this_property": ["Our DFT code, r²SCAN single point with Bader charges (16 atoms, 1,152 k-points, spin-polarised): 2.4 min on 16 vCPUs (Intel Xeon)."]}}